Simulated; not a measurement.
{"material": "amorphous Dy₀.₈Zn₀.₂O₁.₄ on InP", "family": "amorphous insulators on silicon, germanium and other cubic channels", "design": {"channel": "InP", "host": "Dy", "guest": "Zn", "share": 0.2, "nitrogen": 0}, "what": "one cell of amorphous Dy₀.₈Zn₀.₂O₁.₄", "formula": "Dy36Zn9O63", "method": "Quenched from the melt with the learned potential PET-MAD, which also gave the vibrations, and relaxed with its cell in r²SCAN (our DFT code). The gap with vibrations is from one snapshot, so its difference from the gap at rest is noisy. A gap is at Γ. It passes over one filled level for every 20 anions, and up to as many empty ones that are spread over fewer than ten atoms. The optical permittivity is from r²SCAN in VASP.", "check_against_measurements": {"summary": "This method failed its check, against internal photoemission from one group on 12 channels and photoemission from seven groups on silicon. Between channels, a change in the insulator's conduction edge over the channel's valence edge was 0.68 eV off (root mean square), where 0.5 was allowed and predicting no change gives 0.70. A change of insulator was 0.69 eV off for electrons, against 0.64, and 0.87 for holes, against 0.92. Without silica, both were about twice as far off as predicting no change. Against internal photoemission, the conduction edges of insulators other than silica lay 0.5 eV too low on silicon, on average, and 0.5 eV too high on germanium. Barriers for holes were 0.7 eV too high on average, and Al₂O₃'s and HfO₂'s on silicon 0.9 to 2.3 eV too high. Nine of the alloy channels weren't compared, SiGe among them. The channel's gap, which the barrier for electrons subtracts, is unchecked, as are the density, the permittivity and the bonds.", "properties": {}}, "known_limit": "Where our DFT code holds a lanthanide's 4f shell in the core, it uses pslibrary's PAW files with an added f projector. That projector was set by agreement with VASP, so a repeat in VASP isn't wholly independent.", "caveats": ["The learned potential treated Dy as Y. DFT has Dy with its 4f shell in the core, so the edges leave out any 4f levels.", "By our own rule, a cell is partly crystallised if its cations' strongest Bragg peak is over half a perfect crystal's. Glassy ones have 0.15 to 0.4 of it, and some lie between.", "The hybrid's gaps of these glasses can miss those of real films by about 2 eV either way. Silica's is 9.9 eV against a measured 8.9 (Afanas'ev and Stesmans, 2000)."], "quench_ps": 14.4, "partly_crystallised": false, "density_g_cm3": 8.011, "optical_permittivity_zz": 3.95, "gap_ev": {"r2scan": 3.509, "hse06": 4.536, "dielectric_dependent_pbe0": 5.297, "dielectric_dependent_pbe0_with_vibrations": 4.982}, "cations": {"Dy": {"anions_around": 6.167, "median_bond_angstrom": 2.295}, "Zn": {"anions_around": 4.0, "median_bond_angstrom": 1.97}}, "largest_force_left_ev_angstrom": 0.021, "structure_from_learned_potential": {"lattice_angstrom": [[11.585, 0.0, 0.0], [0.0, 11.585, 0.0], [0.0, 0.0, 11.585]], "sites_fractional": [["Dy", 0.5236, 0.1479, 0.1894], ["Dy", 0.8759, 0.9818, 0.8952], ["Dy", 0.7081, 0.5703, 0.5541], ["O", 0.2733, 0.0472, 0.0218], ["Dy", 0.6897, 0.1454, 0.4264], ["O", 0.0669, 0.129, 0.5613], ["Dy", 0.9132, 0.3464, 0.4638], ["Zn", 0.2016, 0.0284, 0.571], ["O", 0.3184, 0.5498, 0.7638], ["O", 0.7616, 0.4468, 0.3864], ["O", 0.0755, 0.3705, 0.7982], ["Dy", 0.381, 0.9025, 0.6925], ["O", 0.5303, 0.5077, 0.9529], ["O", 0.3441, 0.8356, 0.884], ["O", 0.0561, 0.7106, 0.2768], ["O", 0.8481, 0.9531, 0.2587], ["Zn", 0.7038, 0.6853, 0.7908], ["O", 0.8259, 0.5864, 0.1662], ["Dy", 0.2143, 0.0634, 0.2024], ["Dy", 0.5695, 0.4176, 0.3504], ["Dy", 0.325, 0.1999, 0.9026], ["Dy", 0.3388, 0.2413, 0.3939], ["O", 0.8771, 0.1788, 0.3811], ["O", 0.8478, 0.82, 0.0311], ["Dy", 0.8158, 0.3935, 0.182], ["O", 0.8267, 0.5733, 0.8392], ["O", 0.6903, 0.9619, 0.8434], ["Dy", 0.437, 0.6583, 0.8615], ["Dy", 0.2053, 0.6563, 0.1412], ["O", 0.2402, 0.4945, 0.2483], ["O", 0.922, 0.6011, 0.5439], ["O", 0.9049, 0.9592, 0.6932], ["O", 0.5327, 0.2623, 0.4742], ["O", 0.1131, 0.7907, 0.0448], ["O", 0.814, 0.3891, 0.6345], ["Dy", 0.8566, 0.1217, 0.1729], ["O", 0.298, 0.7977, 0.2338], ["Dy", 0.1884, 0.2817, 0.6486], ["O", 0.0079, 0.0361, 0.0464], ["Dy", 0.9866, 0.8655, 0.164], ["Dy", 0.1771, 0.5043, 0.43], ["O", 0.0656, 0.6288, 0.7944], ["O", 0.0167, 0.8369, 0.5032], ["O", 0.7429, 0.7506, 0.6462], ["O", 0.728, 0.4196, 0.0307], ["Dy", 0.6741, 0.4349, 0.8544], ["Dy", 0.704, 0.9459, 0.6521], ["O", 0.3147, 0.1534, 0.5667], ["O", 0.9535, 0.2815, 0.1081], ["O", 0.9986, 0.4396, 0.3189], ["O", 0.5298, 0.0052, 0.0573], ["Dy", 0.1647, 0.9245, 0.9161], ["Zn", 0.7813, 0.2411, 0.7097], ["O", 0.0726, 0.5401, 0.0419], ["O", 0.2987, 0.914, 0.5049], ["O", 0.604, 0.7754, 0.1715], ["O", 0.4426, 0.3117, 0.2504], ["O", 0.5988, 0.5421, 0.716], ["O", 0.7594, 0.7029, 0.4081], ["O", 0.505, 0.8068, 0.4007], ["Zn", 0.4551, 0.7759, 0.2414], ["Dy", 0.0436, 0.7987, 0.6905], ["O", 0.6942, 0.2419, 0.2386], ["O", 0.7019, 0.136, 0.6137], ["Dy", 0.42, 0.427, 0.0892], ["Dy", 0.6674, 0.8784, 0.0254], ["Dy", 0.4249, 0.4717, 0.6419], ["O", 0.6273, 0.2647, 0.7898], ["O", 0.1835, 0.2299, 0.2752], ["O", 0.4757, 0.242, 0.0157], ["O", 0.7522, 0.0708, 0.0328], ["O", 0.4456, 0.0691, 0.8161], ["O", 0.3629, 0.3056, 0.7417], ["Dy", 0.9616, 0.4971, 0.7023], ["Dy", 0.0328, 0.2396, 0.9302], ["Dy", 0.1864, 0.809, 0.3939], ["Zn", 0.0065, 0.0906, 0.7115], ["O", 0.5951, 0.0274, 0.3234], ["O", 0.2123, 0.3269, 0.0035], ["O", 0.5366, 0.5247, 0.2005], ["Zn", 0.4082, 0.9532, 0.9711], ["O", 0.7766, 0.9512, 0.477], ["O", 0.185, 0.9155, 0.7155], ["O", 0.2646, 0.6578, 0.4795], ["O", 0.5275, 0.5436, 0.4864], ["O", 0.4503, 0.7365, 0.673], ["Dy", 0.9048, 0.6097, 0.332], ["Dy", 0.6082, 0.1291, 0.9174], ["Dy", 0.9544, 0.0104, 0.4384], ["Dy", 0.9586, 0.6721, 0.955], ["O", 0.0908, 0.9648, 0.3026], ["O", 0.9997, 0.8443, 0.8616], ["O", 0.5199, 0.9933, 0.5882], ["O", 0.1473, 0.1347, 0.818], ["O", 0.3194, 0.582, 0.0093], ["O", 0.0657, 0.401, 0.5596], ["Dy", 0.1167, 0.3753, 0.1729], ["Dy", 0.4969, 0.1761, 0.6487], ["O", 0.2973, 0.3905, 0.5139], ["O", 0.8929, 0.1727, 0.8198], ["Dy", 0.1891, 0.5004, 0.8895], ["Zn", 0.8608, 0.7723, 0.5243], ["Dy", 0.6533, 0.6008, 0.0814], ["Dy", 0.6831, 0.8586, 0.3344], ["Zn", 0.4462, 0.9694, 0.4263], ["Zn", 0.4321, 0.6993, 0.5078], ["O", 0.3721, 0.0739, 0.3009], ["O", 0.6163, 0.726, 0.9242]]}, "structure_after_r2scan": {"lattice_angstrom": [[11.503, 0.002, 0.19], [0.002, 11.652, 0.182], [0.19, 0.182, 11.522]], "sites_fractional": [["Dy", 0.5301, 0.1508, 0.1879], ["Dy", 0.8732, 0.9838, 0.8983], ["Dy", 0.7086, 0.569, 0.5542], ["O", 0.268, 0.0482, 0.0186], ["Dy", 0.6894, 0.1396, 0.4279], ["O", 0.0677, 0.1308, 0.5565], ["Dy", 0.9111, 0.3462, 0.4668], ["Zn", 0.2011, 0.0281, 0.569], ["O", 0.3203, 0.5502, 0.762], ["O", 0.7607, 0.4472, 0.3834], ["O", 0.0734, 0.3739, 0.7989], ["Dy", 0.3815, 0.9061, 0.6901], ["O", 0.5315, 0.511, 0.9548], ["O", 0.3435, 0.8372, 0.8822], ["O", 0.0567, 0.7124, 0.2766], ["O", 0.8536, 0.9568, 0.2639], ["Zn", 0.7039, 0.681, 0.7918], ["O", 0.8324, 0.5845, 0.1527], ["Dy", 0.2214, 0.0685, 0.2034], ["Dy", 0.5693, 0.4188, 0.3525], ["Dy", 0.3253, 0.2029, 0.9048], ["Dy", 0.3386, 0.2411, 0.3943], ["O", 0.8772, 0.181, 0.3831], ["O", 0.8446, 0.8252, 0.0395], ["Dy", 0.8161, 0.3914, 0.1815], ["O", 0.8239, 0.5708, 0.8472], ["O", 0.6896, 0.9651, 0.8457], ["Dy", 0.4382, 0.6587, 0.8579], ["Dy", 0.2069, 0.6573, 0.1387], ["O", 0.2433, 0.4915, 0.2446], ["O", 0.9238, 0.5902, 0.5328], ["O", 0.905, 0.9613, 0.6932], ["O", 0.5338, 0.2612, 0.4729], ["O", 0.1136, 0.7911, 0.0425], ["O", 0.8087, 0.3956, 0.6388], ["Dy", 0.8536, 0.1219, 0.1724], ["O", 0.3031, 0.7891, 0.2327], ["Dy", 0.1868, 0.2779, 0.6511], ["O", 0.0023, 0.0397, 0.0407], ["Dy", 0.9899, 0.8697, 0.1641], ["Dy", 0.1773, 0.5029, 0.4291], ["O", 0.0598, 0.6302, 0.7947], ["O", 0.0196, 0.8369, 0.5044], ["O", 0.751, 0.7477, 0.6456], ["O", 0.7207, 0.4149, 0.0354], ["Dy", 0.6724, 0.433, 0.8565], ["Dy", 0.7062, 0.9417, 0.6544], ["O", 0.3163, 0.1499, 0.5703], ["O", 0.9543, 0.2817, 0.1086], ["O", 0.999, 0.4384, 0.3187], ["O", 0.5224, 0.0057, 0.0593], ["Dy", 0.164, 0.9277, 0.9133], ["Zn", 0.7766, 0.2423, 0.7092], ["O", 0.0729, 0.5425, 0.0467], ["O", 0.298, 0.9124, 0.5032], ["O", 0.612, 0.7689, 0.1771], ["O", 0.4482, 0.3119, 0.2509], ["O", 0.5959, 0.5466, 0.7206], ["O", 0.7643, 0.7025, 0.4073], ["O", 0.5065, 0.8052, 0.4024], ["Zn", 0.4603, 0.7627, 0.2475], ["Dy", 0.0411, 0.8042, 0.6948], ["O", 0.6973, 0.2401, 0.2402], ["O", 0.7028, 0.1345, 0.6175], ["Dy", 0.4186, 0.4298, 0.0929], ["Dy", 0.6609, 0.8784, 0.0281], ["Dy", 0.4254, 0.4645, 0.6446], ["O", 0.6202, 0.2691, 0.7871], ["O", 0.1876, 0.2322, 0.2744], ["O", 0.473, 0.2441, 0.0149], ["O", 0.7446, 0.0726, 0.0377], ["O", 0.4457, 0.0695, 0.8174], ["O", 0.3618, 0.303, 0.7387], ["Dy", 0.9609, 0.4983, 0.702], ["Dy", 0.0311, 0.237, 0.9305], ["Dy", 0.1894, 0.808, 0.3927], ["Zn", 0.0018, 0.0952, 0.7084], ["O", 0.5983, 0.0261, 0.3203], ["O", 0.2068, 0.3265, 0.9999], ["O", 0.5324, 0.529, 0.2015], ["Zn", 0.4059, 0.9547, 0.9677], ["O", 0.7747, 0.9554, 0.4765], ["O", 0.184, 0.9175, 0.7156], ["O", 0.2638, 0.6546, 0.4788], ["O", 0.5294, 0.5417, 0.4892], ["O", 0.4526, 0.7427, 0.6727], ["Dy", 0.9047, 0.6056, 0.3227], ["Dy", 0.6065, 0.1279, 0.9153], ["Dy", 0.9555, 0.0115, 0.4379], ["Dy", 0.9537, 0.672, 0.9633], ["O", 0.0952, 0.9652, 0.2993], ["O", 0.9962, 0.8458, 0.8664], ["O", 0.5246, 0.9956, 0.5839], ["O", 0.1468, 0.1381, 0.8131], ["O", 0.3175, 0.5805, 0.0044], ["O", 0.0639, 0.3966, 0.5605], ["Dy", 0.116, 0.3763, 0.1718], ["Dy", 0.4977, 0.1746, 0.6482], ["O", 0.2985, 0.3898, 0.5129], ["O", 0.8904, 0.1745, 0.8194], ["Dy", 0.1844, 0.5022, 0.8888], ["Zn", 0.8715, 0.7602, 0.5202], ["Dy", 0.6553, 0.6009, 0.0772], ["Dy", 0.6869, 0.8587, 0.3359], ["Zn", 0.4492, 0.9677, 0.4236], ["Zn", 0.4299, 0.6974, 0.5127], ["O", 0.3751, 0.0773, 0.3016], ["O", 0.6148, 0.7298, 0.9253]]}, "run_times": ["r²SCAN and HSE06 on the channel's crystal in our DFT code (8 atoms): 28 s on 16 vCPUs (AMD EPYC).", "melt, quench and vibrations of the glass with PET-MAD, 6 runs (108 atoms): 1,653 to 3,353 s each on 4 vCPUs (AMD EPYC).", "r²SCAN relaxation of the glass in our DFT code, 6 runs (108 atoms): 165 to 461 s each on 16 vCPUs (AMD EPYC, Intel Xeon).", "levels of the glass in our DFT code, once with HSE06 and twice with dielectric-dependent PBE0, 6 runs (108 atoms): 249 to 679 s each on 16 vCPUs (AMD EPYC, Intel Xeon).", "melt and quench of the insulator on the channel with PET-MAD, 10 runs (244 atoms): 631 to 1,243 s each on 16 vCPUs (AMD EPYC, Intel Xeon).", "r²SCAN relaxation of the stack in our DFT code, 10 runs (244 atoms): 230 to 444 s each on 16 vCPUs (AMD EPYC, Intel Xeon)."]}